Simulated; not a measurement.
{"formula": "La2MnZrS6", "space_group": "P2_1/c", "property": "vacancy", "of": {"defect": "La vacancy", "charge": 0}, "method": {"name": "r²SCAN supercell, relaxed in a fixed cell", "program": "dft", "known_error": "In 25 pure metals the vacancy's energy was 0.3 eV from the measured one on average and up to 1.1 eV off, and five vacancies other than O's in compounds with a gap were 0.2 to 1.1 eV too low; no alloy or metallic compound was checked, and of magnetic compounds only two oxides, whose O vacancies were 0.3 and 0.9 eV too high."}, "notes": ["It is in an antiferromagnetic supercell of 80 atoms that repeats every 13.1 Å.", "In the compound the chemical potential of La is at most its element's, and wherever it is lower, the vacancy costs less by as much.", "Only the neutral defect was calculated, though in a crystal with a gap a charged one may cost less.", "The remaining notes are on the crystal's structure and ground state.", "r²SCAN can choose the wrong magnetic order, or give one to a crystal that really has none."], "caution": "The crystal's structure or ground state is in some doubt; see the notes after the results.", "values": {"formation_energy_with_its_atom_put_in_its_element_eV": 8.21, "the_same_with_no_atom_moved_eV": 9.23, "element_as": "double hcp La (space group P6_3/mmc)", "change_of_net_moment_muB": 1.0}, "structure": {"cell": {"a": 6.564, "b": 7.227, "c": 11.515, "beta": 123.81}, "sites": [["La", "4e", 0.2122, 0.0958, 0.7467], ["Mn", "2a", 0, 0, 0], ["Zr", "2d", 0.5, 0, 0.5], ["S", "4e", 0.1252, 0.1863, 0.4435], ["S", "4e", 0.2632, 0.6914, 0.4418], ["S", "4e", 0.3657, 0.0314, 0.2472]], "relaxed_in": "r²SCAN", "starting_structure": "a calculated one from the Alexandria database"}, "ground_state": {"method": "r²SCAN", "program": "dft", "energy_above_hull_meV_per_atom": 15, "magnetic_order": "antiferromagnetic"}, "notes_on_the_results": {"notes": ["A magnetic order or a slight distortion makes its La atoms unlike, and this is the cheapest that was calculated. In the unrelaxed cell, electrons or holes crowd the bands, for which our own rough estimate has taken 0.23 eV off. Without such corrections, relaxing gains 1.26 eV.", "Relaxing moves the nearest atoms: 8 S by between 0.13 Å inwards and 0.26 Å outwards.", "The crystal's gap in r²SCAN is 1.45 eV, and the vacancy leaves 3.0 empty states about 0.3 eV above the valence band.", "A learned potential (PET-OMat) gave DFT its first guesses, and found no other low minimum by pushing the atoms around this vacancy. 16 further starting structures for DFT had a new bond between two of the vacancy's anions, or one anion moved into the empty site. Those gave no clearly lower form. Also relaxed: another La from its first guess, at the same energy (its largest move is S's 0.26 Å); another La from a starting structure with bonded anions, 0.12 eV higher (its largest move is S's 0.29 Å); La from a starting structure with bonded anions, 0.13 eV higher (its largest move is S's 0.30 Å); La from a starting structure with an anion in the empty site, 0.70 eV higher; another La from a starting structure with an anion in the empty site, 0.79 eV higher; La from a starting structure with an anion in the empty site, 0.82 eV higher; another La from a starting structure with an anion in the empty site, 0.88 eV higher; La from a starting structure with bonded anions, 1.01 eV higher; another La from a starting structure with bonded anions, 1.01 eV higher; La from a starting structure with an anion in the empty site, 1.15 eV higher; La from a starting structure with bonded anions, 1.22 eV higher; another La from a starting structure with bonded anions, 1.27 eV higher.", "The remaining notes are on the crystal's structure and ground state.", "Without a U, the gap in r²SCAN of a compound with moments on an open d shell can be several times too narrow."]}, "run_times": {"this_property": ["The learned potential PET-OMat, relaxations of a supercell with a vacancy (79 atoms, 2 defect positions): 96 s on 16 vCPUs (AMD EPYC).", "r²SCAN relaxation in a fixed cell, 19 runs (4 k-points, spin-polarised): from 81 s (79 atoms, 8 steps) to 9.6 min (79 atoms, 24 steps) on 16 vCPUs, summing to 79 min.", "r²SCAN single point, 8 runs (spin-polarised): from 11 s (40 atoms, 8 k-points) to 1.9 min (79 atoms, 2×2×2 k-mesh) on 16 vCPUs, summing to 8.3 min.", "Together these used 24 vCPU-hours.", "Its runs, timed or not, include those on the perfect crystal, but not any shared ones behind its element's energy."]}}